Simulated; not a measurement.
{"formula": "FrAu", "space_group": "Cmcm", "property": "electric field gradients and quadrupole couplings", "method": {"name": "r²SCAN", "program": "dft", "known_error": "These runs use's own PAW data, which differ from the ground state's."}, "notes": ["The gradients are for atoms at rest. Vzz is the tensor's principal value of largest size. A coupling is the size of eQVzz/h, for the isotope's tabulated quadrupole moment Q (Stone, IAEA, INDC(NDS)-0833, 2021).", "Spin–orbit coupling is left out, which can move the gradients at and beside Au. In our tests it moved some heavy elements' by next to nothing, and Bi's in Bi₂Se₃ by over half.", "We haven't compared a gradient at Fr with measurement, so the known error doesn't cover it.", "The remaining notes are on the crystal's structure and ground state.", "Nearly all the compounds of Fr from which the hull is built are copies of like elements' compounds, so a missing competing phase is likelier than usual."], "caution": "Some of these results are doubtful; see the notes after them.", "structure": {"cell": {"a": 5.141, "b": 12.873, "c": 5.018}, "sites": [["Fr", "4c", 0, 0.1432, 0.25], ["Au", "4c", 0, 0.4422, 0.25]], "relaxed_in": "r²SCAN", "starting_structure": "a guess, made by putting other elements into another crystal's structure, with its cell estimated from like compounds, by learned potentials and a fit to DFT's volumes"}, "values": {"sites": {"Fr": {"Vzz_1e21_V_per_m2": -9.58, "asymmetry": 0.52}, "Au": {"Vzz_1e21_V_per_m2": 18.8, "asymmetry": 0.73, "Vzz_axis": "along a", "isotope": "197Au", "quadrupole_coupling_size_MHz": 249, "highest_NQR_line_MHz": 135}}}, "ground_state": {"method": "r²SCAN", "program": "dft", "energy_above_hull_meV_per_atom": 0, "magnetic_order": "none"}, "notes_on_the_results": {"notes": ["By Löwdin's projections in the DFT code, Au's d orbitals hold 9.91 electrons, and dxy + dx²−y² − (dxz + dyz)/2 − dz² is −0.01, with z along the axis of Vzz. These counts move charge from anions to cations, so they compare only between sites with like neighbours, and to about 0.03 electron. A positive imbalance makes Vzz more positive, but uneven p orbitals, which aren't counted, often outweigh it.", "The gradient at Au is less sure than the known error says. Those of linear gold(I) were 11 to 38% too small, and those of square-planar gold(III) up to 1.9 mm/s off, most of all where the measured one is near zero.", "At Fr, a coarser mesh of k-points may change the gradient by up to a quarter, or by 0.04 × 10²¹ V/m² where it is small.", "The remaining notes are on the crystal's structure and ground state.", "An estimate puts this formula's other structure higher. It rests on a stored DFT result in the DFT code's r²SCAN.", "The ground state's bands, in r²SCAN, touch or overlap only slightly, and that functional can close a real gap."]}, "run_times": {"this_property": ["r²SCAN single point with electric field gradients (4 atoms, 6,318 k-points): 56 s on 16 vCPUs (Intel Xeon).", "r²SCAN single point with electric field gradients on a coarser k-mesh as a check (4 atoms, 2,352 k-points): 63 s on 4 vCPUs (Intel Xeon).", "r²SCAN single point (4 atoms, 1,280 k-points): 77 s on 4 vCPUs (Intel Xeon).", "Together these used 24 vCPU-minutes."]}}